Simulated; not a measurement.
{"material": "amorphous SiO₂/largely crystalline HfO₂ with an oxide layer of 75% Ta and 25% Ca", "family": "dipole layers between amorphous silica and largely crystalline hafnia", "design": {"dopant": "Ca", "codopant": "Ta", "share": 75}, "added_cations_1e14_per_cm2": {"Ca": 1.81, "Ta": 5.44}, "method": "Learned potentials made this structure. NEP89 quenched the two films, and PET-MAD relaxed them, and then, with every mass set to 25 u, melted the middle of the stack at 5000 K, held it at 3200 K for 4.5 ps, cooled it to 1400 K in 9 ps and then to 100 K, and relaxed it. r²SCAN at 500 eV (PAW, Γ point, dipole correction) then relaxed it for up to 12 steps, towards 0.12 eV/Å. Atoms tagged 0 stayed where the potentials put them, and those tagged 2 moved as one body. The undoped stacks' and crystalline oxides' values were calculated beforehand in the DFT code, with the same PAW files. A threshold shift is the vacuum step of a blank, which is the same stack with a layer of HfO₂, less this stack's.", "check_against_measurements": "This method missed its check: for six elements, differences between mean shifts were 0.32 V off, where 0.25 was allowed and predicting no change gives 0.44. That supports a large change's direction, and not its size. The other quantities are unchecked. No measured shift was compared for Ca.", "limits": "There is no silicon channel, gate metal or fixed charge, and the layer was put at the interface by hand. The potentials have no explicit long-range electrostatics. PET-MAD's energies favour large dipoles more than r²SCAN's do, so it probably exaggerates differences between layers. The slab's free faces can set its gap. The melt's height is fixed by an assumed volume for each oxide, which the added thickness mostly repeats.", "note": "This is one small glass. Its step scatters from glass to glass by 0.6 to 1.2 V, depending on the layer, so only the mean of many is a prediction. A state's shares are as the DFT code divides it among the atoms, and another division would give other shares.", "zero_of_the_shifts": "The blank only adds HfO₂ to HfO₂, which should shift nothing, yet its vacuum step lies 0.26 ± 0.05 V from that of the stack with no layer, for an unknown cause. So the zero of these shifts is unsure by about that much, and those from the blank were mostly more negative than the measured ones.", "threshold_shift_of_all_cells_V": {"mean": -0.268, "standard_error": 0.07, "cells": 128, "mean_from_the_stack_with_no_layer": -0.003}, "r2SCAN": {"vacuum_step_hafnia_less_silica_eV": -0.354, "slab_gap_eV": 3.844, "highest_filled_state_shares": {"Si": 0.0, "O": 0.96, "Hf": 0.03, "Ta": 0.01, "Ca": 0.0}, "lowest_empty_state_shares": {"Si": 0.01, "O": 0.33, "Hf": 0.05, "Ta": 0.61, "Ca": 0.0}, "threshold_shift_V": -1.621, "largest_force_left_eV_per_angstrom": 0.114, "dopants": {"Ca": {"effective_coordination_number": 5.09, "oxygen_bond_angstrom": 2.354, "share_of_its_oxygens_on_Si": 0.7, "share_of_its_oxygens_on_Hf": 0.1}, "Ta": {"effective_coordination_number": 5.38, "oxygen_bond_angstrom": 1.962, "share_of_its_oxygens_on_Si": 0.33, "share_of_its_oxygens_on_Hf": 0.52}}, "Si_O_Si_bridges": 42, "oxygens_on_one_Si": 12, "O_O_bonds": 0}, "structure_from_the_learned_potentials": {"cell_angstrom": [10.5, 10.5, 30.0], "elements": "Si Si O O O Si O Si Si O O Si O O Si O O O O O O Si O O Si Si Si Si O O O Si O O O O Si O Si O O O O O Si O O O Si O O Si O Si O O Si O O O Si O Si O O O O O Si O Si O O O O Hf O Hf O Hf O O Hf O Hf Hf O O Hf O O O Hf O Hf O Hf O O O Hf O Hf O Hf Hf O Hf O O O O O O O O O O O O Hf O O O O Hf Hf O O Hf O O O Hf Hf Hf O Hf O O Hf O O O O Ta O Ta O O O Ta O O O Ca Ca O O Ta O O O O O Ta O O Ta", "tags": "0110110001000111101101101011110110011101111111001001001110100000110001002121111122221222211212122111112211122121112121212212121212222122211122111111111111111111111111111", "positions_angstrom": [[5.265, 9.789, 6.501], [7.654, 5.695, 9.586], [6.298, 0.626, 12.83], [4.364, 3.748, 6.906], [9.814, 2.429, 10.754], [3.109, 8.285, 12.982], [2.082, 4.79, 7.557], [4.171, 7.804, 8.515], [0.012, 1.104, 7.228], [1.209, 0.633, 13.686], [4.382, 6.175, 8.234], [0.307, 8.926, 6.237], [2.952, 1.602, 7.711], [8.67, 1.802, 17.573], [8.192, 7.765, 11.43], [0.626, 4.518, 11.599], [8.628, 4.891, 10.634], [5.263, 8.869, 7.879], [6.402, 3.831, 14.915], [7.93, 0.647, 10.634], [6.665, 4.502, 9.027], [3.972, 9.891, 10.658], [1.812, 2.928, 9.454], [0.81, 10.486, 6.34], [9.274, 1.074, 11.446], [8.231, 9.89, 6.474], [0.387, 9.909, 13.063], [6.457, 0.998, 11.264], [3.362, 6.877, 12.126], [8.833, 1.301, 12.983], [0.596, 0.721, 8.726], [5.745, 5.309, 14.787], [1.461, 8.627, 12.883], [3.448, 6.298, 5.866], [4.139, 8.991, 5.575], [7.528, 8.942, 12.311], [0.989, 1.828, 14.762], [6.276, 2.625, 11.144], [2.056, 1.378, 9.044], [3.914, 8.389, 9.986], [9.261, 8.147, 10.125], [10.402, 10.373, 11.555], [7.065, 6.86, 10.603], [5.36, 5.558, 13.216], [9.969, 4.008, 10.569], [3.008, 4.392, 12.624], [1.498, 8.148, 5.446], [10.365, 4.466, 9.033], [1.452, 4.489, 13.083], [6.758, 9.815, 5.815], [2.825, 8.132, 7.656], [5.689, 3.568, 9.967], [8.307, 6.558, 8.326], [2.994, 7.885, 6.049], [5.385, 0.106, 10.438], [2.818, 0.4, 10.09], [4.169, 5.382, 12.142], [8.932, 0.849, 6.865], [9.171, 6.99, 12.421], [9.318, 9.075, 5.548], [3.603, 5.219, 7.126], [0.397, 2.699, 7.118], [4.455, 2.186, 7.513], [5.073, 0.924, 6.676], [4.729, 4.691, 10.746], [1.346, 3.194, 14.015], [5.297, 2.321, 8.912], [10.45, 8.149, 7.655], [1.056, 3.74, 8.227], [3.748, 9.552, 12.218], [9.045, 8.014, 8.485], [8.076, 9.159, 7.907], [2.096, 5.621, 24.494], [6.966, 10.044, 18.757], [9.092, 5.621, 24.491], [9.137, 8.414, 18.708], [7.022, 9.619, 15.402], [3.908, 5.834, 20.387], [2.152, 6.975, 20.538], [7.301, 0.842, 20.456], [9.085, 2.812, 24.55], [2.091, 0.371, 24.5], [0.343, 1.663, 24.128], [0.347, 0.409, 22.545], [9.191, 3.256, 19.224], [9.099, 9.5, 23.031], [9.097, 0.372, 24.502], [0.342, 3.136, 22.742], [3.844, 6.911, 24.127], [5.438, 1.725, 20.577], [3.67, 8.227, 14.49], [5.594, 8.061, 24.554], [7.39, 5.918, 20.449], [5.59, 0.371, 24.487], [10.485, 0.831, 17.199], [7.352, 0.404, 22.544], [2.095, 4.249, 23.023], [9.021, 7.093, 20.542], [2.139, 4.511, 20.969], [9.616, 9.475, 13.982], [5.379, 3.157, 18.866], [5.646, 9.703, 20.859], [9.09, 4.246, 23.025], [7.33, 5.657, 22.544], [0.287, 5.97, 20.411], [3.75, 0.665, 20.412], [0.447, 4.507, 19.014], [5.587, 4.251, 23.027], [2.096, 2.813, 24.551], [7.152, 7.371, 18.726], [2.094, 8.063, 24.553], [7.574, 1.384, 15.143], [2.025, 9.688, 20.851], [2.01, 1.771, 20.79], [7.349, 8.382, 22.742], [0.434, 2.012, 18.772], [5.589, 5.619, 24.505], [9.103, 9.766, 20.588], [3.832, 0.402, 22.539], [3.663, 4.48, 18.921], [5.595, 9.492, 23.024], [5.587, 2.811, 24.551], [5.612, 7.142, 20.63], [3.845, 8.378, 22.734], [5.317, 8.51, 17.095], [3.839, 1.662, 24.12], [2.085, 3.265, 19.395], [3.841, 3.125, 22.726], [5.625, 4.559, 20.745], [7.343, 6.91, 24.129], [0.347, 8.382, 22.732], [0.349, 5.658, 22.54], [7.337, 3.131, 22.732], [0.342, 0.529, 20.443], [0.347, 6.915, 24.123], [2.096, 9.499, 23.025], [3.848, 5.654, 22.543], [2.154, 8.408, 19.082], [3.89, 9.686, 19.021], [8.958, 4.19, 13.64], [7.34, 1.665, 24.123], [9.099, 8.061, 24.554], [8.697, 4.526, 16.33], [9.111, 4.504, 20.97], [9.036, 9.884, 17.184], [7.282, 0.501, 16.905], [4.418, 5.8, 15.672], [8.295, 3.248, 14.983], [6.063, 4.83, 17.764], [4.006, 7.213, 18.771], [9.983, 2.047, 15.372], [7.729, 10.269, 13.796], [0.352, 7.422, 18.903], [3.611, 1.998, 18.836], [2.344, 8.042, 16.992], [0.637, 6.895, 11.574], [9.444, 6.413, 14.576], [8.331, 5.093, 18.808], [8.96, 7.206, 17.001], [7.563, 5.895, 17.2], [1.009, 5.881, 13.7], [6.922, 6.31, 15.341], [9.205, 1.774, 20.658], [7.276, 2.703, 19.484], [0.65, 9.956, 18.649], [5.511, 8.542, 19.234], [5.957, 1.676, 17.417], [1.658, 1.293, 16.133], [3.959, 7.583, 16.275]]}, "structure_after_r2SCAN": {"cell_angstrom": [10.5, 10.5, 30.0], "elements": "Si Si O O O Si O Si Si O O Si O O Si O O O O O O Si O O Si Si Si Si O O O Si O O O O Si O Si O O O O O Si O O O Si O O Si O Si O O Si O O O Si O Si O O O O O Si O Si O O O O Hf O Hf O Hf O O Hf O Hf Hf O O Hf O O O Hf O Hf O Hf O O O Hf O Hf O Hf Hf O Hf O O O O O O O O O O O O Hf O O O O Hf Hf O O Hf O O O Hf Hf Hf O Hf O O Hf O O O O Ta O Ta O O O Ta O O O Ca Ca O O Ta O O O O O Ta O O Ta", "tags": "0110110001000111101101101011110110011101111111001001001110100000110001002121111122221222211212122111112211122121112121212212121212222122211122111111111111111111111111111", "positions_angstrom": [[5.265, 9.789, 6.501], [7.654, 5.684, 9.566], [6.229, 0.586, 12.767], [4.364, 3.748, 6.906], [9.758, 2.41, 10.641], [3.029, 8.185, 12.887], [2.082, 4.79, 7.557], [4.171, 7.804, 8.515], [0.012, 1.104, 7.228], [1.217, 0.629, 13.453], [4.382, 6.175, 8.234], [0.307, 8.926, 6.237], [2.952, 1.602, 7.711], [8.632, 1.308, 17.424], [8.165, 7.714, 11.379], [0.65, 4.426, 11.566], [8.64, 4.913, 10.619], [5.263, 8.869, 7.879], [6.403, 3.556, 14.443], [7.832, 0.684, 10.543], [6.665, 4.502, 9.027], [3.928, 9.878, 10.662], [1.822, 2.929, 9.444], [0.81, 10.486, 6.34], [9.176, 1.095, 11.354], [8.231, 9.89, 6.474], [0.349, 9.9, 12.906], [6.38, 1.021, 11.223], [3.238, 6.796, 11.977], [8.689, 1.371, 12.876], [0.596, 0.721, 8.726], [5.721, 5.032, 14.501], [1.391, 8.589, 12.731], [3.448, 6.298, 5.866], [4.139, 8.991, 5.575], [7.454, 8.926, 12.137], [0.991, 1.694, 14.667], [6.212, 2.656, 11.15], [2.056, 1.378, 9.044], [3.904, 8.389, 9.972], [9.261, 8.108, 10.116], [10.277, 10.383, 11.444], [7.029, 6.83, 10.559], [5.353, 5.494, 12.973], [9.952, 3.987, 10.563], [2.997, 4.304, 12.584], [1.498, 8.148, 5.446], [10.365, 4.466, 9.033], [1.448, 4.392, 13.071], [6.758, 9.815, 5.815], [2.825, 8.132, 7.656], [5.658, 3.575, 9.94], [8.307, 6.558, 8.326], [2.994, 7.885, 6.049], [5.307, 0.133, 10.401], [2.763, 0.382, 10.108], [4.081, 5.324, 12.008], [8.932, 0.849, 6.865], [9.112, 6.972, 12.417], [9.318, 9.075, 5.548], [3.603, 5.219, 7.126], [0.397, 2.699, 7.118], [4.455, 2.186, 7.513], [5.073, 0.924, 6.676], [4.585, 4.647, 10.588], [1.378, 3.135, 14.07], [5.297, 2.321, 8.912], [10.45, 8.149, 7.655], [1.056, 3.74, 8.227], [3.723, 9.477, 12.209], [9.045, 8.014, 8.485], [8.076, 9.159, 7.907], [2.052, 5.079, 24.24], [6.913, 9.579, 18.52], [9.047, 5.079, 24.237], [9.098, 7.944, 18.454], [6.893, 9.325, 15.169], [3.853, 5.324, 20.131], [2.112, 6.462, 20.287], [7.27, 0.353, 20.233], [9.04, 2.27, 24.296], [2.046, -0.172, 24.246], [0.298, 1.12, 23.874], [0.302, -0.133, 22.291], [9.142, 2.757, 19.006], [9.054, 8.958, 22.777], [9.052, -0.17, 24.248], [0.298, 2.593, 22.488], [3.799, 6.369, 23.873], [5.393, 1.206, 20.35], [3.581, 7.974, 14.368], [5.549, 7.519, 24.3], [7.343, 5.411, 20.211], [5.545, -0.172, 24.233], [10.423, 0.384, 16.953], [7.307, -0.138, 22.29], [2.05, 3.706, 22.769], [8.954, 6.593, 20.296], [2.107, 3.993, 20.712], [9.576, 9.532, 13.847], [5.322, 2.668, 18.659], [5.618, 9.179, 20.613], [9.045, 3.704, 22.771], [7.285, 5.115, 22.29], [0.229, 5.469, 20.17], [3.696, 0.168, 20.178], [0.398, 4.019, 18.774], [5.542, 3.708, 22.773], [2.052, 2.271, 24.297], [7.097, 6.89, 18.468], [2.049, 7.521, 24.298], [7.565, 1.103, 15.055], [1.963, 9.181, 20.599], [1.956, 1.269, 20.544], [7.304, 7.839, 22.488], [0.383, 1.518, 18.547], [5.544, 5.077, 24.251], [9.045, 9.275, 20.314], [3.787, -0.14, 22.285], [3.604, 3.993, 18.652], [5.55, 8.95, 22.769], [5.542, 2.269, 24.297], [5.557, 6.622, 20.372], [3.8, 7.835, 22.48], [5.27, 8.088, 16.876], [3.794, 1.119, 23.866], [2.036, 2.762, 19.141], [3.796, 2.583, 22.472], [5.568, 4.042, 20.485], [7.298, 6.368, 23.874], [0.302, 7.839, 22.478], [0.304, 5.116, 22.286], [7.292, 2.589, 22.478], [0.29, 0.033, 20.196], [0.302, 6.372, 23.868], [2.051, 8.957, 22.771], [3.804, 5.112, 22.289], [2.087, 7.918, 18.859], [3.834, 9.187, 18.799], [9.071, 4.027, 13.351], [7.295, 1.122, 23.869], [9.054, 7.519, 24.3], [8.597, 4.093, 16.011], [9.058, 4.012, 20.721], [8.982, 9.42, 16.918], [7.219, 0.083, 16.736], [4.371, 5.422, 15.388], [8.29, 2.943, 14.543], [6.018, 4.34, 17.514], [3.96, 6.718, 18.494], [9.96, 1.82, 15.212], [7.642, 10.135, 13.677], [0.296, 6.936, 18.694], [3.571, 1.498, 18.616], [2.255, 7.599, 16.782], [0.575, 6.783, 11.549], [9.387, 6.111, 14.504], [8.301, 4.6, 18.551], [8.945, 6.718, 16.791], [7.497, 5.42, 16.989], [1.0, 5.801, 13.65], [6.88, 5.979, 15.153], [9.168, 1.284, 20.451], [7.226, 2.229, 19.286], [0.591, 9.474, 18.388], [5.46, 8.048, 18.994], [5.869, 1.224, 17.217], [1.622, 0.997, 15.976], [3.892, 7.167, 16.098]]}, "run_times": ["melt and quench of 2 cells with the learned potential PET-MAD, 64 runs (169 atoms): 2,121 to 4,996 s each on 4 vCPUs (AMD EPYC, Intel Xeon).", "r²SCAN relaxation, 128 runs (169 atoms): 104 to 1,045 s each on 16 vCPUs (AMD EPYC, Intel Xeon).", "HSE06 single point, 4 runs (169 atoms): 406 to 755 s each on 16 vCPUs (AMD EPYC)."]}